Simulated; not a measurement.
{"formula": "Y3GaS2", "space_group": "Immm", "property": "band gap", "method": {"name": "HSE06, without phonons or spin–orbit coupling", "program": "dft", "known_error": "In our tests HSE06 closed several narrow gaps, of up to 0.3 eV, and an optical one of 0.75 eV. A zero can also be false where the real crystal has a lower symmetry."}, "notes": ["The calculation keeps the crystal's symmetry, so it could miss a gap that needs orbitals or charges to order, or atoms to pair."], "values": {"band_gap_eV": 0.0}, "structure": {"cell": {"a": 3.897, "b": 5.682, "c": 12.305}, "sites": [["Y", "2a", 0, 0, 0], ["Y", "4i", 0, 0, 0.3286], ["Ga", "2d", 0.5, 0, 0.5], ["S", "4j", 0.5, 0, 0.1672]], "relaxed_in": "r²SCAN", "starting_structure": "a calculated one from the Alexandria database"}, "ground_state": {"method": "r²SCAN", "program": "dft", "energy_above_hull_meV_per_atom": 14, "band_gap_eV": 0.0, "magnetic_order": "none"}, "run_times": {"this_property": ["HSE06 single point with band energies (6 atoms, 135 k-points, bands at 9 k-points): 58 s on 16 vCPUs (AMD EPYC)."]}}